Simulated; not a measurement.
{"formula": "NbS2", "space_group": "Cmcm", "property": "refractive index and optical absorption", "method": {"name": "r²SCAN+rVV10 by independent particles, moved to HSE06's gap, without excitons, local fields, phonons or spin–orbit coupling", "program": "dft", "known_error": "We have no test on magnets, and in our tests on 54 other crystals with direct gaps over 1.2 eV, it missed the refractive index measured below the gap by 3% on average."}, "notes": ["The onsets share the error of HSE06's gap. In our one test on a magnet of a 4d or 5d metal HSE06's gap was about 2 eV wider than the measured one, and in 44 magnetic insulators of 3d metals it missed by 0.7 eV on average.", "The remaining notes are on the crystal's structure and ground state.", "A crystal with this formula and space group has been made, but this one began from another, predicted structure, and needn't have the same arrangement of atoms.", "The crystal's structure is within 0.1 Å of space group P6_3/mmc.", "r²SCAN+rVV10 can choose the wrong magnetic order, or give one to a crystal that really has none."], "caution": "Some of these results are doubtful; see the notes after them.", "values": {"refractive_index_at_long_wavelengths": 4.67, "electronic_permittivity": 21.8, "refractive_index_at_589_nm": 2.8, "refractive_index_at_589_nm_by_polarisation": {"along a": 3.29, "along b": 2.88, "along c": 2.11}, "birefringence_at_long_wavelengths": 1.709, "birefringence_at_589_nm": 1.184, "abbe_number": null, "onset_of_direct_absorption_at_1_per_μm_eV": 0.65, "onset_above_band_gap_eV": 0.16, "onset_of_direct_absorption_at_10_per_μm_eV": 0.73, "direct_absorption_at_589_nm_per_μm": 14, "efficiency_of_an_ideal_solar_cell_0.5_μm_thick_by_direct_absorption_percent": 13.0}, "structure": {"cell": {"a": 3.337, "b": 5.793, "c": 12.149}, "sites": [["Nb", "4c", 0, 0.0026, 0.25], ["S", "8f", 0, 0.3341, 0.1217]], "relaxed_in": "r²SCAN+rVV10", "starting_structure": "a calculated one from the Alexandria database"}, "ground_state": {"method": "r²SCAN+rVV10", "program": "dft", "energy_above_hull_meV_per_atom": 0, "magnetic_order": "antiferromagnetic", "kind_of_order_is_decided_in_this_method": false}, "notes_on_the_results": {"notes": ["Every transition is moved up by 0.40 eV, which makes the least direct gap 0.64 eV, as in HSE06. The band gap in HSE06 is 0.49 eV, and without phonons nothing is absorbed between the two.", "The transition across r²SCAN+rVV10's least direct gap is weak: its Kane energy 2|p|²/m is 0.37 eV, as a mean over polarisations (0.00 along a, 1.1 along b and 0.01 along c). That is summed over the 2 transitions within about 0.03 eV of the lowest. The first transition at that point whose mean Kane energy is 1 eV or more lies 2.43 eV higher. But absorption is strong just above that gap, so the transition across the least direct gap doesn't describe the edge.", "Some polarisation reaches 1 per μm at 0.64 eV, and at 0.73 eV all of them do, a spread of 0.09 eV. By axis, it is first reached at 0.69 eV along a, 0.64 eV along b and 0.73 eV along c.", "Up to 8 eV, the mean ε₂, smoothed by 0.1 eV, has peaks of 33 at 0.9 eV, 3.2 at 2.1 eV, 12 at 3.5 eV and 13 at 5.4 eV.", "Light of 589 nm lies above the direct gap, so the index there is the real part of a complex one, which we haven't tested and which can change fast with the wavelength. The mean index rises by 0.4843 from 656 to 486 nm, for an Abbe number of 3.7, which doesn't count, since the crystal absorbs at or near those wavelengths.", "Sunlight (AM1.5G) offers 66.8 mA/cm² above the band gap of 0.49 eV, of which a film 500 nm thick on a mirror, with no reflection at its front, absorbs 61.1 by direct transitions. With only the radiative loss of a perfect absorber with that gap, a film's efficiency would be 13.0%. That is as uncertain as the absorption near the edge.", "The shift exceeds the gap that it corrects, so the strength of the absorption near the edge is uncertain. Where that absorption is strong, the index is uncertain too, even at long wavelengths. In a magnet one shift for all transitions is crude, and those within an ion's own shell, which colour many such crystals, are missing. Local fields would lower the index and the absorption most for light polarised perpendicular to its layers. In our tests on four layered semiconductors, that index less the one within the layers was 0.2 to 0.6 too high, so a large birefringence may be half the real one, and a small one many times too small or of the wrong sign.", "HSE06 can hold up moments and open a false gap in a compound of a 4d or 5d metal that is really a metal, as many ruthenates and molybdates are.", "The remaining notes are on the crystal's structure and ground state.", "The crystal's relaxation began in space group P6_3/mmc with 6 atoms in the primitive cell, and didn't keep that symmetry.", "The magnetic order is undecided, since the lowest states are too close to rank with confidence. DFT often gives a metal weak moments that the real one lacks, so this one's may not be real.", "Calculated moments can open a gap as narrow as this crystal's in one that is really a metal, as r²SCAN's do in TaSe₂, though a real gap may also be wider."]}, "run_times": {"this_property": ["HSE06 single point with band energies, 3 runs (24 atoms, 24 k-points, spin-polarised): from 79 s (bands at 6 k-points) to 1.8 min (bands at 10 k-points) on 16 vCPUs (AMD EPYC), summing to 4.5 min.", "PBEsol+U single point (24 atoms, 6 k-points, spin-polarised): 9 s on 4 vCPUs (AMD EPYC).", "HSE06 single point (24 atoms, 24 k-points, spin-polarised): 30 s on 16 vCPUs (AMD EPYC).", "r²SCAN+rVV10 single point with independent-particle optics (24 atoms, 256 k-points, 231 bands, k·p interpolation between the k-points, spin-polarised): 3.1 min on 16 vCPUs (AMD EPYC).", "r²SCAN+rVV10 single point with independent-particle optics (24 atoms, 256 k-points, 1 k-point for the optics, 69 empty bands, spin-polarised): 96 s on 16 vCPUs (AMD EPYC).", "Together these used 2.6 vCPU-hours."]}}